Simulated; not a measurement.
{"formula": "C9H19B10N", "space_group": "P-1", "property": "Bader charges", "method": {"name": "r²SCAN+rVV10, with Bader's analysis of the density", "program": "our DFT code", "known_error": "In our tests on over 100 crystals, our DFT code's and VASP's mean charges of an element differed by 0.01 e in the median, and by about 0.3 e at most, in perchlorates, where our DFT code's match a calculation with all the electrons."}, "notes": ["Sites are numbered by element in the order of the structure's list, and are given only where an element's atoms differ by 0.05 e or more.", "A Bader charge is not an oxidation state: in a salt it's usually smaller, and in an alloy it also counts how the atoms share the space.", "Our own script averages the atoms' charges, and gives any maximum of the density on a bond between two like atoms of a non-metal or metalloid to those atoms.", "The remaining notes are on the crystal's structure and ground state.", "In a crystal of molecules, the gap in r²SCAN+rVV10 was typically 35 to 45% narrower than by G₀W₀ in our tests."], "structure": {"cell": {"a": 7.218, "b": 7.684, "c": 12.451, "alpha": 81.73, "beta": 78.64, "gamma": 87.36}, "sites": [["C", "2i", 0.0368, 0.2618, 0.4219], ["C", "2i", 0.0418, 0.4994, 0.2722], ["C", "2i", 0.1293, 0.4342, 0.6736], ["C", "2i", 0.1316, 0.6713, 0.5232], ["C", "2i", 0.1233, 0.3476, 0.3196], ["C", "2i", 0.2147, 0.5211, 0.5707], ["C", "2i", 0.2204, 0.2701, 0.7218], ["C", "2i", 0.3026, 0.4439, 0.8887], ["C", "2i", 0.3148, 0.2724, 0.8378], ["H", "2i", 0.001, 0.0609, 0.6829], ["H", "2i", 0.0309, 0.7836, 0.106], ["H", "2i", 0.1012, 0.144, 0.459], ["H", "2i", 0.0812, 0.8244, 0.8915], ["H", "2i", 0.1114, 0.5642, 0.1924], ["H", "2i", 0.1985, 0.7359, 0.4428], ["H", "2i", 0.0773, 0.3849, 0.0137], ["H", "2i", 0.2321, 0.5439, 0.8383], ["H", "2i", 0.2554, 0.2965, 0.2765], ["H", "2i", 0.2639, 0.0688, 0.0135], ["H", "2i", 0.2799, 0.3488, 0.0517], ["H", "2i", 0.3094, 0.982, 0.342], ["H", "2i", 0.3455, 0.4696, 0.5268], ["H", "2i", 0.3462, 0.7964, 0.6694], ["H", "2i", 0.3671, 0.8093, 0.1272], ["H", "2i", 0.3729, 0.1742, 0.5415], ["H", "2i", 0.4473, 0.487, 0.8807], ["H", "2i", 0.4606, 0.5947, 0.3269], ["H", "2i", 0.4913, 0.1975, 0.1221], ["B", "2i", 0.1118, 0.1603, 0.8465], ["B", "2i", 0.1368, 0.0668, 0.722], ["B", "2i", 0.1839, 0.9382, 0.8438], ["B", "2i", 0.293, 0.0728, 0.9165], ["B", "2i", 0.3375, 0.9228, 0.715], ["B", "2i", 0.3564, 0.1363, 0.6385], ["B", "2i", 0.4331, 0.9269, 0.8352], ["B", "2i", 0.4614, 0.2724, 0.7125], ["B", "2i", 0.4609, 0.9486, 0.2918], ["B", "2i", 0.4885, 0.8576, 0.1669], ["N", "2i", 0.209, 0.4339, 1.0033]], "relaxed_in": "r²SCAN+rVV10", "starting_structure": "a measured one from the Crystallography Open Database"}, "values": {"mean_charges_e": {"C": -0.28, "H": -0.25, "B": 0.84, "N": -1.1}, "charges_of_unlike_sites_e": {"C1": -0.03, "C2": -0.04, "C3": 0.0, "C4": -0.01, "C5": -0.03, "C6": -0.02, "C7": -1.35, "C8": 0.42, "C9": -1.42, "H1": -0.6, "H2": -0.6, "H3": 0.06, "H4": -0.61, "H5": 0.08, "H6": 0.06, "H7": 0.39, "H8": 0.07, "H9": 0.06, "H10": -0.6, "H11": 0.38, "H12": -0.61, "H13": 0.05, "H14": -0.6, "H15": -0.59, "H16": -0.6, "H17": 0.05, "H18": -0.6, "H19": -0.62, "B1": 1.12, "B2": 0.92, "B3": 0.64, "B4": 0.92, "B5": 0.65, "B6": 0.89, "B7": 0.61, "B8": 1.11, "B9": 0.64, "B10": 0.91}, "mean_basin_volumes_Å3": {"C": 10.2, "H": 8.6, "B": 5.9, "N": 16.4}}, "ground_state": {"method": "r²SCAN+rVV10", "program": "our DFT code", "energy_above_hull_meV_per_atom": 174, "magnetic_order": "none"}, "notes_on_the_results": {"notes": ["The remaining notes are on the crystal's structure and ground state.", "Its volume ends 5% smaller than in the measured structure from which it began. The calculation leaves out thermal and zero-point expansion."]}, "run_times": {"this_property": ["Our DFT code, r²SCAN+rVV10 single point with Bader charges (78 atoms, 72 k-points): 55 s on 16 vCPUs (AMD EPYC)."]}}